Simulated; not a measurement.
{"formula": "Gd(NO3)3", "space_group": "P2_1/c", "property": "one free layer's structure and bands, and the energy to peel it off the crystal", "method": {"name": "r²SCAN+rVV10, with HSE06 for the gap that is marked so", "program": "dft", "known_error": "Layers with moments or a Hubbard U are all but untested against measurement, and in our tests of r²SCAN+rVV10 on others its exfoliation energies lay within the wide scatter of measurements for three crystals and 35% under the one measurement for a fourth, the gaps of 11 monolayers were on average a fifth narrower than tunnelling spectra give on a substrate (which itself narrows them), and the ionisation energies of three dichalcogenides were within 0.15 eV of the usual values on a substrate, so that with the narrow gaps their affinities came out 0.4 to 0.6 eV too large, while wide-gap BN's ionisation energy was 1.5 eV too small. Those tests were all without HSE06."}, "notes": ["The layer's values leave out spin–orbit coupling.", "The free layer keeps the order of spins that it has within the crystal, and no other was tried.", "The shortest contact between the crystal's layers is O–O.", "The layer was relaxed with about 14 Å of vacuum between its images, keeping its symmetry, and wasn't tested for distortions or unstable vibrations. Its cell is converged to about 0.3% by its stress, with any steps made between relaxations in fixed cells.", "The space group and the ground state are the bulk crystal's, as are the sizes of the errors in the later notes, though their warnings about the method hold for the layer too.", "The remaining notes are on the crystal's structure and ground state.", "The gap in r²SCAN+rVV10 is typically 20 to 30% too narrow, by our tests.", "r²SCAN+rVV10 can choose the wrong magnetic order, or give one to a crystal that really has none."], "caution": "Some of these results are doubtful; see the notes after them.", "structure": {"free_layer": {"layer_group_in_its_standard_setting": "p2_1/b11", "cell": {"a": 6.173, "b": 9.68, "gamma": 90.0}, "columns": ["element", "x", "y", "height_Å", "moment_within_its_sphere_μB"], "atoms": [["Gd", 0.1794, 0.8057, -2.59, -6.89], ["Gd", 0.3206, 0.3057, -2.59, 6.89], ["Gd", 0.6794, 0.6943, 2.59, 6.89], ["Gd", 0.8206, 0.1943, 2.59, -6.89], ["N", 0.2045, 0.059, -4.176, 0.0], ["N", 0.2955, 0.559, -4.176, 0.0], ["N", 0.7289, 0.8297, -3.145, 0.0], ["N", 0.7711, 0.3297, -3.145, 0.0], ["N", 0.1105, 0.3313, -0.054, 0.0], ["N", 0.3895, 0.8313, -0.054, 0.0], ["N", 0.6105, 0.1687, 0.054, 0.0], ["N", 0.8894, 0.6687, 0.054, 0.0], ["N", 0.2289, 0.6703, 3.145, 0.0], ["N", 0.2711, 0.1703, 3.145, 0.0], ["N", 0.7045, 0.441, 4.176, 0.0], ["N", 0.7955, 0.9411, 4.176, 0.0], ["O", 0.2472, 0.1642, -4.799, 0.0], ["O", 0.2528, 0.6642, -4.799, 0.0], ["O", 0.1456, 0.9481, -4.677, 0.0], ["O", 0.3544, 0.4481, -4.677, 0.0], ["O", 0.6627, 0.2345, -3.663, 0.0], ["O", 0.8373, 0.7345, -3.663, 0.0], ["O", 0.5338, 0.8436, -3.418, 0.0], ["O", 0.9662, 0.3436, -3.418, 0.0], ["O", 0.2234, 0.062, -2.882, 0.0], ["O", 0.2766, 0.562, -2.882, 0.0], ["O", 0.6782, 0.4123, -2.364, 0.0], ["O", 0.8218, 0.9123, -2.364, 0.0], ["O", 0.5347, 0.1617, -1.089, 0.0], ["O", 0.9654, 0.6617, -1.089, 0.0], ["O", 0.068, 0.2312, -0.818, 0.0], ["O", 0.432, 0.7312, -0.818, 0.0], ["O", 0.2336, 0.424, -0.487, 0.0], ["O", 0.2664, 0.924, -0.487, 0.0], ["O", 0.7336, 0.076, 0.487, 0.0], ["O", 0.7664, 0.576, 0.487, 0.0], ["O", 0.568, 0.2688, 0.818, 0.0], ["O", 0.932, 0.7688, 0.818, 0.0], ["O", 0.0347, 0.3383, 1.089, 0.0], ["O", 0.4653, 0.8383, 1.089, 0.0], ["O", 0.1782, 0.0877, 2.364, 0.0], ["O", 0.3218, 0.5877, 2.364, 0.0], ["O", 0.7234, 0.438, 2.882, 0.0], ["O", 0.7766, 0.938, 2.882, 0.0], ["O", 0.0338, 0.6564, 3.418, 0.0], ["O", 0.4662, 0.1564, 3.418, 0.0], ["O", 0.1627, 0.2655, 3.663, 0.0], ["O", 0.3373, 0.7655, 3.663, 0.0], ["O", 0.6456, 0.5519, 4.677, 0.0], ["O", 0.8544, 0.0519, 4.677, 0.0], ["O", 0.7472, 0.3358, 4.799, 0.0], ["O", 0.7528, 0.8358, 4.799, 0.0]], "relaxed_in": "r²SCAN+rVV10"}, "bulk_crystal": {"cell": {"a": 10.909, "b": 6.173, "c": 9.68, "beta": 93.24}, "sites": [["Gd", "4e", 0.2385, 0.1763, 0.2107], ["N", "4e", 0.006, 0.1132, 0.6698], ["N", "4e", 0.2908, 0.7265, 0.1941], ["N", "4e", 0.3853, 0.2139, 0.9687], ["O", "4e", 0.0458, 0.236, 0.5796], ["O", "4e", 0.0758, 0.0716, 0.7749], ["O", "4e", 0.0988, 0.5367, 0.8442], ["O", "4e", 0.2231, 0.6827, 0.6019], ["O", "4e", 0.2666, 0.2272, 0.9564], ["O", "4e", 0.3159, 0.5309, 0.1862], ["O", "4e", 0.3341, 0.6621, 0.793], ["O", "4e", 0.4311, 0.1544, 0.0824], ["O", "4e", 0.4435, 0.238, 0.3686]], "relaxed_in": "r²SCAN+rVV10", "starting_structure": "a calculated one from the Materials Project"}}, "values": {"exfoliation_energy_meV_per_Å2": 15.0, "exfoliation_energy_meV_per_atom": 17, "layer_band_gap_eV": 3.87, "layer_gap_is_direct": null, "layer_least_direct_gap_eV": 3.88, "layer_least_direct_gap_at": "Γ", "layer_band_gap_hse06_eV": 5.36, "layer_ionisation_energy_eV": 8.58, "layer_electron_affinity_eV": 4.71, "layer_magnetic_order": "antiferromagnetic", "layer_thickness_between_outermost_nuclei_Å": 9.6, "layer_strain_when_freed_percent": 0.0, "layer_spacing_in_the_crystal_Å": 10.89, "shortest_contact_between_layers_Å": 2.94}, "ground_state": {"method": "r²SCAN+rVV10", "program": "dft", "energy_above_hull_meV_per_atom": 0, "magnetic_order": "antiferromagnetic", "kind_of_order_is_decided_in_this_method": false}, "notes_on_the_results": {"notes": ["The layer's gap comes out indirect, with its valence top at a point 0.3 of the way from Γ to S and its conduction bottom at Γ, but by under 0.1 eV, too little for the method to settle.", "In HSE06, by the DFT code, at the same positions and without spin–orbit coupling, the layer's gap is 5.36 eV. The nitrate ion also absorbs light near 4.1 eV, by an excitation within the ion, which a band gap leaves out (in water at 303 nm: Holliman et al., 2017, Sci. Rep. 7, 11105). The crystal's gap in HSE06 is 5.34 eV.", "The remaining notes are on the crystal's structure and ground state.", "The magnetic order is undecided, since the lowest states are too close to rank with confidence.", "The gap depends on the order: in r²SCAN+rVV10 and on the same k-points, another state, with a net moment of 3.5 μB per formula unit, has a gap that is 0.05 eV narrower."]}, "run_times": {"this_property": ["r²SCAN+rVV10 single point, 12 runs (52 atoms, spin-polarised): from 27 s (36 k-points) to 50 s (12 k-points, cell with vacuum) on 16 vCPUs (AMD EPYC), summing to 7.2 min.", "r²SCAN+rVV10 relaxation in a fixed cell, 4 runs (52 atoms, 12 k-points, spin-polarised, cell with vacuum): from 51 s (5 steps) to 2.0 min (8 steps) on 16 vCPUs (AMD EPYC), summing to 5.6 min.", "r²SCAN+rVV10 single point with band energies, 2 runs (52 atoms, 12 k-points, spin-polarised, cell with vacuum): 2.6 min (bands at 50 k-points) and 3.0 min (bands at 75 k-points) on 16 vCPUs (AMD EPYC).", "HSE06 single point with band energies, 2 runs (52 atoms, spin-polarised): 54 s (12 k-points, bands at 1 k-point) and 2.1 min (6 k-points, bands at 2 k-points, cell with vacuum) on 32 vCPUs (AMD EPYC).", "Together these used 6.5 vCPU-hours."]}}